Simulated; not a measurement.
{"formula": "La2ZnTiO6", "space_group": "P2_1/c", "property": "large polarons", "method": {"name": "r²SCAN, by Fröhlich's model and Feynman's solution of it, from the band masses, the Born charges and the vibrations at Γ", "program": "dft", "known_error": "In our tests on six simple semiconductors and halides, the electrons' coupling lay within 20% of the value that follows from measurements in five (listed by Devreese, arXiv:cond-mat/0004497) and was half of it in CuCl (whose measured phonon we took from memory), and holes, edges of d or f bands and compounds of Pb, Bi or Po weren't tested."}, "notes": ["Masses are in electron masses, at the polar phonons' energy from each band edge, and α is the Fröhlich coupling. The model leaves out short-range forces, which can trap a carrier whatever its α.", "Here k is in the reciprocal vectors of the cell that is given.", "The remaining notes are on the crystal's structure and ground state.", "In a wide-gap oxide of Ti, V, Nb, Ta, Mo or W, the gap in r²SCAN is typically 0 to 15% below the measured edge of absorption, by our tests."], "structure": {"cell": {"a": 5.568, "b": 5.629, "c": 9.651, "beta": 125.17}, "sites": [["La", "4e", 0.2572, 0.0387, 0.7492], ["Zn", "2a", 0, 0, 0], ["Ti", "2d", 0.5, 0, 0.5], ["O", "4e", 0.1773, 0.0205, 0.2588], ["O", "4e", 0.2628, 0.7023, 0.0421], ["O", "4e", 0.3433, 0.2192, 0.0446]], "relaxed_in": "r²SCAN", "starting_structure": "a measured one from the Crystallography Open Database"}, "values": {"electron_frohlich_coupling": null, "electron_polaron_binding_meV": null, "electron_polaron_mass_m_e": null, "hole_frohlich_coupling": 2.62, "hole_polaron_binding_meV": 191, "hole_polaron_mass_m_e": 1.9, "mean_longitudinal_polar_phonon_meV": 71}, "ground_state": {"method": "r²SCAN", "program": "dft", "energy_above_hull_meV_per_atom": 0, "magnetic_order": "none"}, "notes_on_the_results": {"notes": ["ε∞ is 5.13 and ε₀ is 38.7, and 1/ε∞ − 1/ε₀, as a mean over directions, is 0.169. The longitudinal polar modes that screen most lie between 38 and 82 meV.", "Electrons, at Γ: the conductivity mass is 3.6, and α uses ⟨√m⟩² = 4.1. Summed over the polar modes, α is 4.80, and with a mean phonon of 71 meV the length √(ħ/2mω) is 3.6 Å. The polaron is bound by 364 meV, and its mass is 18. With the band's anisotropy, the coupling is taken to add to the polaron's mass as α = 5.47 would in a round band. By direction and band, the masses run from about 2.0 to 9.8 or more, so one mass stands for them only roughly. So heavy a carrier, with so short a length, may really be a small polaron, which this model doesn't describe. None of these numbers for the electrons counts as a value, since in r²SCAN another valley at the zone-boundary point k = (0.5, 0, 0), or a flat stretch of the band, lies within 0.05 eV of their edge, and the model leaves that out.", "Holes, at the zone-boundary point k = (0.5, 0, 0): the conductivity mass is 1.1, and α uses ⟨√m⟩² = 1.2. Summed over the polar modes, α is 2.62, and with a mean phonon of 71 meV the length √(ħ/2mω) is 6.7 Å. The polaron is bound by 191 meV, and its mass is 1.9. Another valley at a point near k = (0.45, 0, −0.51), 0.06 eV further from the gap, is left out."]}, "run_times": {"this_property": ["r²SCAN DFPT Γ-point phonons, permittivity and Born charges with their ground state (20 atoms, 36 k-points, further k-points of its own for the field's response): 48 s on 16 vCPUs (AMD EPYC).", "r²SCAN single point with band energies, 2 runs (20 atoms, 36 k-points, bands at 105 k-points): 12 s each on 16 vCPUs (AMD EPYC).", "r²SCAN single point with band energies, 6 runs (20 atoms, 36 k-points): from 12 s (bands at 5 k-points) to 16 s (bands at 16 k-points) on 4 vCPUs (AMD EPYC), summing to 83 s.", "Together these used 25 vCPU-minutes."]}}